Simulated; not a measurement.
{"formula": "MgZrTi2N", "space_group": "P4/mmm", "property": "magnetic ground state among collinear orders", "method": {"name": "r²SCAN", "program": "dft", "known_error": "On metals with no moment on V to Ni or in an f shell in our tests, it told rightly whether a magnet has a net moment or is an antiferromagnet in 4 of 7, gave moments to 7 of 18 that have no magnetic order, and made weak magnets' moments several times too large. Its competing phases and elements may have used any of our builds. Put on one zero, their energies agreed within 0.13 meV per atom in nine of ten, but about one magnetic run in fifty ended in another state."}, "notes": ["The moments are spins alone, and a site's is that within a sphere whose radius is about 0.4 of its atom's shortest bond."], "caution": "Some of these results are doubtful; see the notes after them.", "values": {"magnetic_order": "antiferromagnetic", "kind_of_order_is_decided_in_this_method": false, "net_moment_μB_per_formula_unit": 0.0, "site_moments_μB": {"Ti": [0.16, -0.16]}, "list_of_orders": [{"order": "the ground state's order (spins opposed in all of the Ti–Ti pairs at 4.55 Å)", "energy_meV_per_magnetic_atom": -1.1}, {"order": "parallel spins", "energy_meV_per_magnetic_atom": 0}, {"order": "no moments", "energy_meV_per_magnetic_atom": 0.3}]}, "structure": {"cell": {"a": 4.184, "c": 4.54}, "sites": [["Mg", "1a", 0, 0, 0], ["Zr", "1c", 0.5, 0.5, 0], ["Ti", "2e", 0, 0.5, 0.5], ["N", "1d", 0.5, 0.5, 0.5]], "relaxed_in": "r²SCAN", "starting_structure": "a calculated one from the Alexandria database"}, "ground_state": {"method": "r²SCAN", "program": "dft", "energy_above_hull_meV_per_atom": 113}, "notes_on_the_results": {"notes": ["By their coarse meshes of k-points, the list's energies can be several meV off.", "The magnetic order is undecided, since the lowest states are too close to rank with confidence. One of them has a net moment of 0.7 μB per formula unit, and the values are for another. Spins are parallel out to 4.18 Å, and opposed in all of the Ti–Ti pairs at 4.54 Å and in all at 5.42 Å. The spins form alternating (001) layers, 4.5 Å apart. The pairs that N bridges at over 140° are Ti–N–Ti at 4.18 Å (180°), all parallel. DFT often gives a metal weak moments that the real one lacks, so this one's may not be real.", "This is the lowest state found from seven collinear starts. The list's distances and energies, per Ti, are from rougher runs with fewer k-points, on the structure relaxed from parallel spins. With the two compared states relaxed and with the full k-points, this state lies 1.3 meV per Ti below parallel spins."]}}